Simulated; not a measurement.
{"formula": "Th2Ta6O19", "space_group": "P6_3/mcm", "property": "orbital make-up of the electronic states", "method": {"name": "r²SCAN, with Löwdin's projections of the states", "program": "our DFT code", "known_error": "In our tests on 61 crystals, our DFT code and VASP agreed within 0.05 eV on a centre and 1 point on a share nine times in ten, but another choice of orbitals often changes a share by 10 to 60% of itself, and typically moves a centre by 0.1 eV, or by 0.3 for an early metal's d and 0.7 for a metal's p."}, "notes": ["Our DFT code projects the states on free atoms' orbitals, made orthogonal by Löwdin's method, and our own script averages over energy, so counts and shares are approximate.", "A shell's centre is the mean energy of the middle 80% of its filled states, over all its element's atoms, and its marks are the means around their 10% and 90% points. Its count includes its share of the bonds, so a formally empty shell has one too.", "What a shell has below the lowest energy that is counted, as in the 2s bands of N, O and F, is left out, so its count can be short.", "Energies are from the valence-band top, and states are counted down to −12 eV. A shell may have gaps between its marks, so its centre is a mean and needn't be a level. Weight in a distant band can pull a mark far out, and the centre too.", "The shares of the highest filled and the lowest empty state are means over any states that are degenerate with them. Those within 0.3 eV can differ, since a flatter band nearby can outweigh that state.", "In reality the 5f states of Th are much changed by spin–orbit coupling and by correlation, which are left out, so their figures are only a rough guide.", "The rest of the states lies in shells that aren't named, such as most elements' outer s, or in no orbital, as between the atoms. Most metals' empty p shells aren't projected on, so their neighbours' counts and shares take in part of that weight.", "The d shell of Th is wide enough to take in part of the neighbours' states, so its weight in the filled states can be too high.", "The f shell of Th is empty in the free atom, so its count is mixed in from other states, and its weight in the filled states depends much on the projection.", "r²SCAN puts the empty f levels of Th too low, so their share of the lowest empty states can be too high.", "These states are calculated without spin–orbit coupling, which would split Ta 5d, Th 5f and Th 6d.", "The remaining notes are on the crystal's structure and ground state.", "In a wide-gap oxide of Ti, V, Nb, Ta, Mo or W, the gap in r²SCAN is typically 0 to 15% below the measured edge of absorption, by our tests."], "structure": {"cell": {"a": 6.378, "c": 20.058}, "sites": [["Th", "4d", "1/3", "2/3", 0], ["Ta", "12k", 0.3479, 0, 0.1567], ["O", "6g", 0.4068, 0, 0.25], ["O", "8h", "1/3", "2/3", 0.1458], ["O", "12k", 0.2376, 0, 0.6572], ["O", "12k", 0.3787, 0, 0.0577]], "relaxed_in": "r²SCAN", "starting_structure": "a calculated one from the Materials Project"}, "values": {"filled_shells": {"Th 6d": {"electrons_per_atom": 1.3, "centre_eV": -2.95, "lower_mark_eV": -4.6, "upper_mark_eV": -1.2}, "Th 5f": {"electrons_per_atom": 0.7, "centre_eV": -1.66, "lower_mark_eV": -3.5, "upper_mark_eV": -0.4}, "Ta 5d": {"electrons_per_atom": 2.3, "centre_eV": -3.64, "lower_mark_eV": -5.2, "upper_mark_eV": -1.6}, "O 2p": {"electrons_per_atom": 4.8, "centre_eV": -2.23, "lower_mark_eV": -4.7, "upper_mark_eV": -0.4}}, "shares_within_0.3_eV_of_the_valence_band_top_percent": {"O 2p": 94, "Ta 5d": 2, "Th 5f": 1, "the rest": 2}, "shares_within_0.3_eV_of_the_conduction_band_bottom_percent": {"Ta 5d": 87, "O 2p": 7, "Th 5f": 3, "Th 6d": 2, "the rest": 1}, "shares_of_the_highest_filled_state_percent": {"O 2p": 94, "Ta 5d": 3, "Th 5f": 1, "the rest": 2}, "shares_of_the_lowest_empty_state_percent": {"Ta 5d": 92, "O 2p": 4, "Th 6d": 2, "Th 5f": 1}}, "ground_state": {"method": "r²SCAN", "program": "our DFT code", "energy_above_hull_meV_per_atom": 33, "magnetic_order": "none"}, "run_times": {"this_property": ["Our DFT code, r²SCAN single point with density of states (54 atoms, 75 k-points, 300-point k-mesh for the density of states): 1.8 min on 16 vCPUs (AMD EPYC)."]}}